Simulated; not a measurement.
{"formula": "CsTl(SeH)2", "space_group": "I4/m", "property": "band gap", "method": {"name": "HSE06, without phonons or spin–orbit coupling, but for the values that name the coupling", "program": "dft", "known_error": "In our tests on 56 compounds of Tl, Pb or Bi, HSE06 without spin–orbit coupling missed the measured gap by 0.5 eV on average, and was usually too wide."}, "notes": ["The change that spin–orbit coupling makes to the gap is from HSE06 made self-consistent with it.", "In our tests on 16 gaps under 4 eV, HSE06 with the coupling was 0.2 eV narrower than measured on average, and it can be 1 eV narrower in an ionic crystal.", "Coordinates of k are in the reciprocal axes of the conventional cell."], "values": {"band_gap_eV": 2.55, "gap_type": "direct", "valence_top_at": "zone-boundary point k = (0, 0, 1)", "conduction_bottom_at": "zone-boundary point k = (0, 0, 1)", "least_direct_gap_eV": 2.55, "band_gap_with_spin_orbit_eV": 2.34, "gap_type_with_spin_orbit": "indirect, but nearly direct", "least_direct_gap_with_spin_orbit_eV": 2.35}, "structure": {"cell": {"a": 8.004, "c": 9.514}, "sites": [["Cs", "4d", 0, 0.5, 0.25], ["Tl", "4e", 0, 0, 0.2043], ["H", "8h", 0.2375, 0.4066, 0], ["Se", "8h", 0.2213, 0.7575, 0]], "relaxed_in": "r²SCAN+rVV10", "starting_structure": "a calculated one, made by putting other elements into a structure from the Materials Project or the Crystallography Open Database and relaxing it with the learned potential PET-OMat"}, "ground_state": {"method": "r²SCAN+rVV10", "program": "dft", "energy_above_hull_meV_per_atom": 21, "band_gap_eV": 2.14, "band_gap_with_spin_orbit_eV": 1.93, "magnetic_order": "none"}, "run_times": {"this_property": ["HSE06 single point with band energies, 2 runs (12 atoms): 10 s (16 k-points, bands at 1 k-point) and 17 s (3×3×3 k-mesh, bands at 5 k-points) on 16 vCPUs (Intel Xeon).", "HSE06+SOC single point with band energies (12 atoms, 16 k-points, bands at 1 k-point): 51 s on 16 vCPUs (Intel Xeon).", "Together these used 21 vCPU-minutes."]}}